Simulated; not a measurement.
{"formula": "Sr3Ge2As4", "space_group": "P2_1/c", "property": "refractive index and optical absorption", "method": {"name": "r²SCAN+rVV10 by independent particles, moved to HSE06's gap, without excitons, local fields, phonons or spin–orbit coupling", "program": "dft", "known_error": "In our tests on 54 crystals with direct gaps over 1.2 eV, it missed the refractive index measured below the gap by 3% on average, while Abbe numbers were about a quarter too high, and absorption near the edge was often only half the measured."}, "notes": ["The onsets share the error of HSE06's gap. In our tests on 150 semiconductors to which it gave 1 to 4 eV, HSE06 missed the measured gap by 0.3 eV on average, and was up to about 1 eV too narrow in ionic ones.", "Coordinates of k are in the reciprocal axes of the conventional cell."], "caution": "The crystal's structure or ground state is in some doubt; see the notes after the results.", "values": {"refractive_index_at_long_wavelengths": 3.13, "electronic_permittivity": 9.82, "refractive_index_at_589_nm": 3.96, "refractive_index_at_589_nm_by_polarisation": {"at 27° from a": 3.67, "along b": 3.99, "at 49° from c": 4.21}, "birefringence_at_long_wavelengths": 0.172, "birefringence_at_589_nm": 0.539, "abbe_number": null, "onset_of_direct_absorption_at_1_per_μm_eV": 1.63, "onset_above_band_gap_eV": 0.27, "onset_of_direct_absorption_at_10_per_μm_eV": 1.96, "direct_absorption_at_589_nm_per_μm": 16, "efficiency_of_an_ideal_solar_cell_0.5_μm_thick_by_direct_absorption_percent": 24.5}, "structure": {"cell": {"a": 7.623, "b": 18.507, "c": 7.465, "beta": 111.85}, "sites": [["Sr", "4e", 0.2187, 0.1847, 0.0119], ["Sr", "4e", 0.2555, 0.0627, 0.5114], ["Sr", "4e", 0.2604, 0.559, 0.5031], ["Ge", "4e", 0.212, 0.6287, 0.0281], ["Ge", "4e", 0.3135, 0.7401, 0.9149], ["As", "4e", 0.0084, 0.5608, 0.7538], ["As", "4e", 0.0411, 0.686, 0.2204], ["As", "4e", 0.4953, 0.5681, 0.2405], ["As", "4e", 0.4995, 0.6982, 0.7233]], "relaxed_in": "r²SCAN+rVV10", "starting_structure": "a measured one from the Crystallography Open Database"}, "ground_state": {"method": "r²SCAN+rVV10", "program": "dft", "energy_above_hull_meV_per_atom": 0, "magnetic_order": "none"}, "notes_on_the_results": {"notes": ["Every transition is moved up by 0.30 eV, which makes the least direct gap 1.41 eV, as in HSE06. The band gap in HSE06 is 1.36 eV, and without phonons nothing is absorbed between the two.", "The transition across r²SCAN+rVV10's least direct gap, at a point near k = (0.08, 0, −0.09), is weak: its Kane energy 2|p|²/m is 0.03 eV, as a mean over polarisations. The first transition at that point whose mean Kane energy is 1 eV or more lies 0.46 eV higher.", "Some polarisation reaches 1 per μm at 1.58 eV, and at 1.75 eV all of them do, a spread of 0.17 eV. The first polarisation lies at 5° from c and the last along b, 90° apart.", "Up to 8 eV, the mean ε₂, smoothed by 0.1 eV, has a peak of 13 at 4.5 eV.", "Light of 589 nm lies above the direct gap, so the index there is the real part of a complex one, which we haven't tested and which can change fast with the wavelength. The mean index doesn't rise from 656 nm to 486, where it is 3.97 and 3.71, so it has no Abbe number.", "Sunlight (AM1.5G) offers 34.4 mA/cm² above the band gap of 1.36 eV, of which a film 500 nm thick on a mirror, with no reflection at its front, absorbs 25.2 by direct transitions. With only the radiative loss of a perfect absorber with that gap, a film's efficiency would be 24.5%.", "The remaining notes are on the crystal's structure and ground state.", "At its size, the gap in r²SCAN+rVV10 is typically 20 to 40% too narrow, by our tests, and can be under half the real one."]}, "run_times": {"this_property": ["HSE06 single point with band energies (36 atoms, 9 k-points, bands at 8 k-points): 84 s on 32 vCPUs (AMD EPYC).", "r²SCAN+rVV10 single point with independent-particle optics, 2 runs (36 atoms, 20 k-points): 66 s (1 k-point for the optics, 115 empty bands) and 30 min (234 empty bands, k·p interpolation between the k-points) on 16 vCPUs (AMD EPYC).", "Together these used 8.9 vCPU-hours."]}}